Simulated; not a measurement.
{"series": "NH₃ splitting across the bonds of porous organosilicate glass (SiCOH) with two methyl groups to three Si", "what_changes": "the bond", "about": "These values are gathered from the members' own records, and the series may have further members that aren't given here. A pair of members is compared in the methods that have both. The methods disagree on it if two put it in opposite orders, each by more than any stated margin, and it's otherwise too close to tell if one is within that margin. Signs are counted likewise. A percentage is null where the mean size is within the margin. Agreement between methods doesn't show that they're right.", "quantities": [{"quantity": "the lowest top over the free gas, in eV", "methods_and_checks": ["Plane-wave PAW DFT in VASP 6.6.1, at Γ, in periodic amorphous cells with no surface, which a learned potential quenched or annealed and DFT relaxed. The learned potential PET-MAD searched the bonds, and r²SCAN+rVV10 repeated a few. The other methods are single points at its structures. A molecule H–Y splits across a bond M–X, to give M–Y and X–H. It reacts, with no second one to help it, and energies have no zero-point term. A top is a path's highest saddle, and its barrier counts from the lowest minimum found before it, inside the film. A lowest value is among the few bonds that DFT repeated, and a typical one is a mean over about three near the potential's median. Energies over the free gas include the strain of making room in a cell of fixed volume, which a surface would spare, and which can outweigh the bonds' own energies in a dense film or for a large molecule. At a metal, Y usually ends among several cations, of which M is only one and needn't be the nearest, so a film's different bonds can give much the same products. In a silicate X may have no second Si, so that the reaction there cuts no bridge between two Si. These reactions missed our thin check against measurements: the lowest energies of reaction were about 1.1 eV (530%) too low, the measured ones lay between our lowest and typical ones, and one of three orders was wrong. In small molecules all four functionals put such tops about 0.2 eV (15%) under CCSD(T)'s, so their agreement doesn't bound the error. A typical value is also unsure by about 0.2 eV (11 to 27%), from the choice of bonds. In films with a metal, a harder search moved values by up to 0.4 eV (about half their size), and a large molecule's typical ones by far more."], "members": [{"member": "Si–CH₃", "r²SCAN+rVV10": 1.93, "r²SCAN": 2.12, "rev-vdW-DF2": 1.89, "PBE0-D3(BJ)": 1.99}, {"member": "Si–O", "r²SCAN+rVV10": 0.95, "r²SCAN": 1.09, "rev-vdW-DF2": 0.87, "PBE0-D3(BJ)": 0.99}], "agreement": {"margin": 0.1, "all methods": {"on_each_member's_sign": {"agree": 2, "disagree": 0}, "on_each_pair's_order": {"agree": 1, "disagree": 0}}, "r²SCAN against r²SCAN+rVV10": {"on_each_member's_sign": {"agree": 2, "disagree": 0}, "on_each_pair's_order": {"agree": 1, "disagree": 0}, "mean_difference": 0.165, "mean_absolute_difference_as_percent_of_the_mean_size": 11.5, "mean_absolute_difference_in_changes_between_members_as_percent_of_their_mean_size": 5.1}, "rev-vdW-DF2 against r²SCAN+rVV10": {"on_each_member's_sign": {"agree": 2, "disagree": 0}, "on_each_pair's_order": {"agree": 1, "disagree": 0}, "mean_difference": -0.06, "mean_absolute_difference_as_percent_of_the_mean_size": 4.2, "mean_absolute_difference_in_changes_between_members_as_percent_of_their_mean_size": 4.1}, "PBE0-D3(BJ) against r²SCAN+rVV10": {"on_each_member's_sign": {"agree": 2, "disagree": 0}, "on_each_pair's_order": {"agree": 1, "disagree": 0}, "mean_difference": 0.05, "mean_absolute_difference_as_percent_of_the_mean_size": 3.5, "mean_absolute_difference_in_changes_between_members_as_percent_of_their_mean_size": 2.0}}}, {"quantity": "the barrier at the bond with the lowest top, in eV", "methods_and_checks": ["Plane-wave PAW DFT in VASP 6.6.1, at Γ, in periodic amorphous cells with no surface, which a learned potential quenched or annealed and DFT relaxed. The learned potential PET-MAD searched the bonds, and r²SCAN+rVV10 repeated a few. The other methods are single points at its structures. A molecule H–Y splits across a bond M–X, to give M–Y and X–H. It reacts, with no second one to help it, and energies have no zero-point term. A top is a path's highest saddle, and its barrier counts from the lowest minimum found before it, inside the film. A lowest value is among the few bonds that DFT repeated, and a typical one is a mean over about three near the potential's median. Energies over the free gas include the strain of making room in a cell of fixed volume, which a surface would spare, and which can outweigh the bonds' own energies in a dense film or for a large molecule. At a metal, Y usually ends among several cations, of which M is only one and needn't be the nearest, so a film's different bonds can give much the same products. In a silicate X may have no second Si, so that the reaction there cuts no bridge between two Si. These reactions missed our thin check against measurements: the lowest energies of reaction were about 1.1 eV (530%) too low, the measured ones lay between our lowest and typical ones, and one of three orders was wrong. In small molecules all four functionals put such tops about 0.2 eV (15%) under CCSD(T)'s, so their agreement doesn't bound the error. A typical value is also unsure by about 0.2 eV (11 to 27%), from the choice of bonds. In films with a metal, a harder search moved values by up to 0.4 eV (about half their size), and a large molecule's typical ones by far more."], "members": [{"member": "Si–CH₃", "r²SCAN+rVV10": 2.32, "r²SCAN": 2.36, "rev-vdW-DF2": 2.25, "PBE0-D3(BJ)": 2.37}, {"member": "Si–O", "r²SCAN+rVV10": 1.1, "r²SCAN": 1.07, "rev-vdW-DF2": 0.95, "PBE0-D3(BJ)": 1.07}], "agreement": {"margin": 0.1, "all methods": {"on_each_member's_sign": {"agree": 2, "disagree": 0}, "on_each_pair's_order": {"agree": 1, "disagree": 0}}, "r²SCAN against r²SCAN+rVV10": {"on_each_member's_sign": {"agree": 2, "disagree": 0}, "on_each_pair's_order": {"agree": 1, "disagree": 0}, "mean_difference": 0.005, "mean_absolute_difference_as_percent_of_the_mean_size": 2.0, "mean_absolute_difference_in_changes_between_members_as_percent_of_their_mean_size": 5.7}, "rev-vdW-DF2 against r²SCAN+rVV10": {"on_each_member's_sign": {"agree": 2, "disagree": 0}, "on_each_pair's_order": {"agree": 1, "disagree": 0}, "mean_difference": -0.11, "mean_absolute_difference_as_percent_of_the_mean_size": 6.4, "mean_absolute_difference_in_changes_between_members_as_percent_of_their_mean_size": 6.6}, "PBE0-D3(BJ) against r²SCAN+rVV10": {"on_each_member's_sign": {"agree": 2, "disagree": 0}, "on_each_pair's_order": {"agree": 1, "disagree": 0}, "mean_difference": 0.01, "mean_absolute_difference_as_percent_of_the_mean_size": 2.3, "mean_absolute_difference_in_changes_between_members_as_percent_of_their_mean_size": 6.6}}}, {"quantity": "the lowest energy of reaction, in eV", "methods_and_checks": ["Plane-wave PAW DFT in VASP 6.6.1, at Γ, in periodic amorphous cells with no surface, which a learned potential quenched or annealed and DFT relaxed. The learned potential PET-MAD searched the bonds, and r²SCAN+rVV10 repeated a few. The other methods are single points at its structures. A molecule H–Y splits across a bond M–X, to give M–Y and X–H. It reacts, with no second one to help it, and energies have no zero-point term. A top is a path's highest saddle, and its barrier counts from the lowest minimum found before it, inside the film. A lowest value is among the few bonds that DFT repeated, and a typical one is a mean over about three near the potential's median. Energies over the free gas include the strain of making room in a cell of fixed volume, which a surface would spare, and which can outweigh the bonds' own energies in a dense film or for a large molecule. At a metal, Y usually ends among several cations, of which M is only one and needn't be the nearest, so a film's different bonds can give much the same products. In a silicate X may have no second Si, so that the reaction there cuts no bridge between two Si. These reactions missed our thin check against measurements: the lowest energies of reaction were about 1.1 eV (530%) too low, the measured ones lay between our lowest and typical ones, and one of three orders was wrong. In small molecules all four functionals put such tops about 0.2 eV (15%) under CCSD(T)'s, so their agreement doesn't bound the error. A typical value is also unsure by about 0.2 eV (11 to 27%), from the choice of bonds. In films with a metal, a harder search moved values by up to 0.4 eV (about half their size), and a large molecule's typical ones by far more."], "members": [{"member": "Si–CH₃", "r²SCAN+rVV10": -0.78, "r²SCAN": -0.81, "rev-vdW-DF2": -0.72, "PBE0-D3(BJ)": -0.71}, {"member": "Si–O", "r²SCAN+rVV10": 0.13, "r²SCAN": 0.21, "rev-vdW-DF2": 0.11, "PBE0-D3(BJ)": 0.12}], "agreement": {"margin": 0.1, "all methods": {"on_each_member's_sign": {"agree": 2, "disagree": 0}, "on_each_pair's_order": {"agree": 1, "disagree": 0}}, "r²SCAN against r²SCAN+rVV10": {"on_each_member's_sign": {"agree": 2, "disagree": 0}, "on_each_pair's_order": {"agree": 1, "disagree": 0}, "mean_difference": 0.025, "mean_absolute_difference_as_percent_of_the_mean_size": 12.1, "mean_absolute_difference_in_changes_between_members_as_percent_of_their_mean_size": 12.1}, "rev-vdW-DF2 against r²SCAN+rVV10": {"on_each_member's_sign": {"agree": 2, "disagree": 0}, "on_each_pair's_order": {"agree": 1, "disagree": 0}, "mean_difference": 0.02, "mean_absolute_difference_as_percent_of_the_mean_size": 8.8, "mean_absolute_difference_in_changes_between_members_as_percent_of_their_mean_size": 8.8}, "PBE0-D3(BJ) against r²SCAN+rVV10": {"on_each_member's_sign": {"agree": 2, "disagree": 0}, "on_each_pair's_order": {"agree": 1, "disagree": 0}, "mean_difference": 0.03, "mean_absolute_difference_as_percent_of_the_mean_size": 8.8, "mean_absolute_difference_in_changes_between_members_as_percent_of_their_mean_size": 8.8}}}, {"quantity": "a typical top over the free gas, in eV", "methods_and_checks": ["Plane-wave PAW DFT in VASP 6.6.1, at Γ, in periodic amorphous cells with no surface, which a learned potential quenched or annealed and DFT relaxed. The learned potential PET-MAD searched the bonds, and r²SCAN+rVV10 repeated a few. The other methods are single points at its structures. A molecule H–Y splits across a bond M–X, to give M–Y and X–H. It reacts, with no second one to help it, and energies have no zero-point term. A top is a path's highest saddle, and its barrier counts from the lowest minimum found before it, inside the film. A lowest value is among the few bonds that DFT repeated, and a typical one is a mean over about three near the potential's median. Energies over the free gas include the strain of making room in a cell of fixed volume, which a surface would spare, and which can outweigh the bonds' own energies in a dense film or for a large molecule. At a metal, Y usually ends among several cations, of which M is only one and needn't be the nearest, so a film's different bonds can give much the same products. In a silicate X may have no second Si, so that the reaction there cuts no bridge between two Si. These reactions missed our thin check against measurements: the lowest energies of reaction were about 1.1 eV (530%) too low, the measured ones lay between our lowest and typical ones, and one of three orders was wrong. In small molecules all four functionals put such tops about 0.2 eV (15%) under CCSD(T)'s, so their agreement doesn't bound the error. A typical value is also unsure by about 0.2 eV (11 to 27%), from the choice of bonds. In films with a metal, a harder search moved values by up to 0.4 eV (about half their size), and a large molecule's typical ones by far more."], "members": [{"member": "Si–CH₃", "note": "It's over 3 bonds.", "r²SCAN+rVV10": 2.15, "r²SCAN": 2.32, "rev-vdW-DF2": 2.12, "PBE0-D3(BJ)": 2.23}, {"member": "Si–O", "note": "It's over 3 bonds.", "r²SCAN+rVV10": 1.55, "r²SCAN": 1.76, "rev-vdW-DF2": 1.49, "PBE0-D3(BJ)": 1.62}], "agreement": {"margin": 0.1, "all methods": {"on_each_member's_sign": {"agree": 2, "disagree": 0}, "on_each_pair's_order": {"agree": 1, "disagree": 0}}, "r²SCAN against r²SCAN+rVV10": {"on_each_member's_sign": {"agree": 2, "disagree": 0}, "on_each_pair's_order": {"agree": 1, "disagree": 0}, "mean_difference": 0.19, "mean_absolute_difference_as_percent_of_the_mean_size": 10.3, "mean_absolute_difference_in_changes_between_members_as_percent_of_their_mean_size": 6.7}, "rev-vdW-DF2 against r²SCAN+rVV10": {"on_each_member's_sign": {"agree": 2, "disagree": 0}, "on_each_pair's_order": {"agree": 1, "disagree": 0}, "mean_difference": -0.045, "mean_absolute_difference_as_percent_of_the_mean_size": 2.4, "mean_absolute_difference_in_changes_between_members_as_percent_of_their_mean_size": 5.0}, "PBE0-D3(BJ) against r²SCAN+rVV10": {"on_each_member's_sign": {"agree": 2, "disagree": 0}, "on_each_pair's_order": {"agree": 1, "disagree": 0}, "mean_difference": 0.075, "mean_absolute_difference_as_percent_of_the_mean_size": 4.1, "mean_absolute_difference_in_changes_between_members_as_percent_of_their_mean_size": 1.7}}}, {"quantity": "a typical barrier, in eV", "methods_and_checks": ["Plane-wave PAW DFT in VASP 6.6.1, at Γ, in periodic amorphous cells with no surface, which a learned potential quenched or annealed and DFT relaxed. The learned potential PET-MAD searched the bonds, and r²SCAN+rVV10 repeated a few. The other methods are single points at its structures. A molecule H–Y splits across a bond M–X, to give M–Y and X–H. It reacts, with no second one to help it, and energies have no zero-point term. A top is a path's highest saddle, and its barrier counts from the lowest minimum found before it, inside the film. A lowest value is among the few bonds that DFT repeated, and a typical one is a mean over about three near the potential's median. Energies over the free gas include the strain of making room in a cell of fixed volume, which a surface would spare, and which can outweigh the bonds' own energies in a dense film or for a large molecule. At a metal, Y usually ends among several cations, of which M is only one and needn't be the nearest, so a film's different bonds can give much the same products. In a silicate X may have no second Si, so that the reaction there cuts no bridge between two Si. These reactions missed our thin check against measurements: the lowest energies of reaction were about 1.1 eV (530%) too low, the measured ones lay between our lowest and typical ones, and one of three orders was wrong. In small molecules all four functionals put such tops about 0.2 eV (15%) under CCSD(T)'s, so their agreement doesn't bound the error. A typical value is also unsure by about 0.2 eV (11 to 27%), from the choice of bonds. In films with a metal, a harder search moved values by up to 0.4 eV (about half their size), and a large molecule's typical ones by far more."], "members": [{"member": "Si–CH₃", "note": "It's over 3 bonds.", "r²SCAN+rVV10": 2.48, "r²SCAN": 2.51, "rev-vdW-DF2": 2.43, "PBE0-D3(BJ)": 2.56}, {"member": "Si–O", "note": "It's over 3 bonds.", "r²SCAN+rVV10": 1.73, "r²SCAN": 1.77, "rev-vdW-DF2": 1.59, "PBE0-D3(BJ)": 1.76}], "agreement": {"margin": 0.1, "all methods": {"on_each_member's_sign": {"agree": 2, "disagree": 0}, "on_each_pair's_order": {"agree": 1, "disagree": 0}}, "r²SCAN against r²SCAN+rVV10": {"on_each_member's_sign": {"agree": 2, "disagree": 0}, "on_each_pair's_order": {"agree": 1, "disagree": 0}, "mean_difference": 0.035, "mean_absolute_difference_as_percent_of_the_mean_size": 1.7, "mean_absolute_difference_in_changes_between_members_as_percent_of_their_mean_size": 1.3}, "rev-vdW-DF2 against r²SCAN+rVV10": {"on_each_member's_sign": {"agree": 2, "disagree": 0}, "on_each_pair's_order": {"agree": 1, "disagree": 0}, "mean_difference": -0.095, "mean_absolute_difference_as_percent_of_the_mean_size": 4.5, "mean_absolute_difference_in_changes_between_members_as_percent_of_their_mean_size": 12.0}, "PBE0-D3(BJ) against r²SCAN+rVV10": {"on_each_member's_sign": {"agree": 2, "disagree": 0}, "on_each_pair's_order": {"agree": 1, "disagree": 0}, "mean_difference": 0.055, "mean_absolute_difference_as_percent_of_the_mean_size": 2.6, "mean_absolute_difference_in_changes_between_members_as_percent_of_their_mean_size": 6.7}}}, {"quantity": "a typical energy of reaction, in eV", "methods_and_checks": ["Plane-wave PAW DFT in VASP 6.6.1, at Γ, in periodic amorphous cells with no surface, which a learned potential quenched or annealed and DFT relaxed. The learned potential PET-MAD searched the bonds, and r²SCAN+rVV10 repeated a few. The other methods are single points at its structures. A molecule H–Y splits across a bond M–X, to give M–Y and X–H. It reacts, with no second one to help it, and energies have no zero-point term. A top is a path's highest saddle, and its barrier counts from the lowest minimum found before it, inside the film. A lowest value is among the few bonds that DFT repeated, and a typical one is a mean over about three near the potential's median. Energies over the free gas include the strain of making room in a cell of fixed volume, which a surface would spare, and which can outweigh the bonds' own energies in a dense film or for a large molecule. At a metal, Y usually ends among several cations, of which M is only one and needn't be the nearest, so a film's different bonds can give much the same products. In a silicate X may have no second Si, so that the reaction there cuts no bridge between two Si. These reactions missed our thin check against measurements: the lowest energies of reaction were about 1.1 eV (530%) too low, the measured ones lay between our lowest and typical ones, and one of three orders was wrong. In small molecules all four functionals put such tops about 0.2 eV (15%) under CCSD(T)'s, so their agreement doesn't bound the error. A typical value is also unsure by about 0.2 eV (11 to 27%), from the choice of bonds. In films with a metal, a harder search moved values by up to 0.4 eV (about half their size), and a large molecule's typical ones by far more."], "members": [{"member": "Si–CH₃", "note": "It's over 3 bonds.", "r²SCAN+rVV10": -0.68, "r²SCAN": -0.7, "rev-vdW-DF2": -0.61, "PBE0-D3(BJ)": -0.61}, {"member": "Si–O", "note": "It's over 3 bonds.", "r²SCAN+rVV10": 0.51, "r²SCAN": 0.74, "rev-vdW-DF2": 0.54, "PBE0-D3(BJ)": 0.54}], "agreement": {"margin": 0.1, "all methods": {"on_each_member's_sign": {"agree": 2, "disagree": 0}, "on_each_pair's_order": {"agree": 1, "disagree": 0}}, "r²SCAN against r²SCAN+rVV10": {"on_each_member's_sign": {"agree": 2, "disagree": 0}, "on_each_pair's_order": {"agree": 1, "disagree": 0}, "mean_difference": 0.105, "mean_absolute_difference_as_percent_of_the_mean_size": 21.0, "mean_absolute_difference_in_changes_between_members_as_percent_of_their_mean_size": 21.0}, "rev-vdW-DF2 against r²SCAN+rVV10": {"on_each_member's_sign": {"agree": 2, "disagree": 0}, "on_each_pair's_order": {"agree": 1, "disagree": 0}, "mean_difference": 0.05, "mean_absolute_difference_as_percent_of_the_mean_size": 8.4, "mean_absolute_difference_in_changes_between_members_as_percent_of_their_mean_size": 3.4}, "PBE0-D3(BJ) against r²SCAN+rVV10": {"on_each_member's_sign": {"agree": 2, "disagree": 0}, "on_each_pair's_order": {"agree": 1, "disagree": 0}, "mean_difference": 0.05, "mean_absolute_difference_as_percent_of_the_mean_size": 8.4, "mean_absolute_difference_in_changes_between_members_as_percent_of_their_mean_size": 3.4}}}]}